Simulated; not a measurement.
{"step": "CH3C(O)CHCCH2* → CH3C(CH)O* + CH2C*", "face": "NiSi₂(111)", "about": "Part of a network of reactions for the thermal atomic layer deposition of NiSi2 on itself. The slab was cut from the crystal at rev-vdW-DF2's lattice (a = 5.437 Å), and is 10.9 Å thick, with its lowest 50% of atoms held and Si outermost. In rev-vdW-DF2 it had the lowest surface energy of 18 endings of 9 low-index faces that aren't polar, each in its smallest cell, at chemical potentials midway between those of the film's equilibria with its two neighbouring solids. In rev-vdW-DF2's tests of this slab with Cl, CO and an adatom, a finer k-mesh than the energies' moved an energy of adsorption by up to 0.02 eV (2.5%), a wider cell (where the site was the same) by 0.009 eV (1.1%), and more held layers by 0.01 eV (1.2%), where the percentages are of those energies' mean size.", "method": "Plane-wave PAW DFT in our DFT code. rev-vdW-DF2 made the structures and vibrations, from starts that learned potentials proposed, and r²SCAN+rVV10, optB88-vdW and RPBE are single points on those structures. optB88-vdW is close kin to rev-vdW-DF2, so their agreement shows little, and RPBE has no dispersion, so it binds large fragments too weakly. A star marks what is adsorbed. Each fragment is alone in its cell on a clean face, where a film that grows is crowded and rough. Energies are electronic, with no zero-point energy unless they say so. The slab is Ni36Si72, with its lowest 54 atoms held, in a cell of 1.15 nm² by 27.5 Å, with a dipole correction. Its k-mesh is 2×2 shifted for structures and 3×3 shifted for energies, which are extrapolated from a Gaussian smearing of 0.2 eV. Each energy had a search for lower electronic states. rev-vdW-DF2's also tested for a magnet, and the other methods have spin only where it found one. Wavenumbers are with the slab held still, so by the reduced mass the stretch of a bond to one of its atoms is too low, by up to about half where that atom is much the lighter. Reactants and products are each at their lowest found, and apart, from runs that aren't among those timed here. Free molecules and solids were relaxed in rev-vdW-DF2 too, in cells and meshes of their own, and each method has one cutoff for them and the slab. Atoms count as bonded within 1.22 times the sum of their covalent radii plus 0.1 Å, and hollows of different stacking aren't told apart.", "search": "The learned potential PET-MAD began 18 scans and 40 guesses with the bonds half made, and refined the lowest, which it also tried at 24 other places. Another learned potential climbed from 32 copies of the lowest tops. DFT tried 1 of the lowest paths, and a lower one may exist. Moves between sites and conformers are taken to be faster than the step. One calculator jumped between all these structures, which is the likely cause of any warning on its trajectory's energy.", "known_errors": ["Against 15 barriers of small molecules on Ru, Rh, Ir and NiAl, derived from measurements (three are those of functionals that match molecular beams, one of them RPBE), the mean absolute error was 0.41 eV (46% of the mean size) in rev-vdW-DF2, 0.50 (55%) in r²SCAN+rVV10, 0.35 (39%) in optB88-vdW and 0.16 (18%) in RPBE. On average rev-vdW-DF2 put the 7 from the gas 0.56 eV (77%) too low, the 5 splittings on the surface 0.29 eV (31%) too low and the 3 recombinations 0.28 eV (22%) too high. In rev-vdW-DF2, 29 differences between them of over 0.2 eV (0.87 on average) were 58% off, and 86% had the right sign. So rev-vdW-DF2 missed our pass mark (0.2 eV and 25%, with differences under 50% off and 85% right in sign). RPBE met it. Trends between faces are barely tested. No measured case had a halogen, a precursor or a large ligand, or was on Mo or a silicide.", "A random 162 steps were searched again on PET-MAD alone, about three times as hard and from another seed. In rev-vdW-DF2 its top was over 0.1 eV lower (about 14% of a typical barrier) in 24, and that much higher in 11. Only 10 of the lower ones were converged saddles that lead to the products, and those were at most 0.5 eV lower.", "As a test of the program alone, VASP made r²SCAN+rVV10 single points on the same structures for 1099 steps of smaller fragments without spin. Its barriers differed from our DFT code's by a mean 0.004 eV (0.6% of their mean size), and by at most 0.03."], "outcome": "The top is a saddle that was converged on DFT's forces, with a negative curvature along its mode. DFT relaxations from its two sides gave the structures before and after it. Those could stop at 0.05 eV/Å, so either may be a shelf and no true minimum.", "top_above_the_reactants_eV": {"rev-vdW-DF2": 1.43, "r²SCAN+rVV10": 1.53, "optB88-vdW": 1.41, "RPBE": 1.38, "range": "0.15 eV, 10% of their mean size (0.12 eV without RPBE)"}, "top_above_the_free_molecule_eV": {"rev-vdW-DF2": -1.38, "r²SCAN+rVV10": -1.66, "optB88-vdW": -1.41, "RPBE": -0.16, "range": "1.50 eV, 130% of their mean size (0.28 eV without RPBE)", "signs": "agree"}, "reaction_energy_eV": {"rev-vdW-DF2": 0.66, "r²SCAN+rVV10": 0.77, "optB88-vdW": 0.57, "RPBE": 0.47, "range": "0.30 eV, 49% of their mean size (0.20 eV without RPBE)", "signs": "agree"}, "rates": {"about": "By transition-state theory, at kT/h over the highest in free energy of the top and the two sides, with no tunnelling, diffusion or count of equivalent paths. Where two fragments meet, a constant is per site, and is to be multiplied by both coverages. The adsorbate's atoms vibrate harmonically on a rigid slab, with imaginary modes and those under 50 cm⁻¹ raised to that, which understates the entropy of what is loosely bound.", "°C": [200, 300, 400], "forward": {"rev-vdW-DF2_zero_point_change_to_the_top_eV": -0.07, "rev-vdW-DF2_prefactor_over_the_top_at_300_°C_per_s": "9.2e+12", "log10_rate_constant_per_s": {"rev-vdW-DF2": [-1.6, 1.0, 2.8], "r²SCAN+rVV10": [-2.6, 0.2, 2.1], "optB88-vdW": [-1.4, 1.2, 3.0], "RPBE": [-1.0, 1.5, 3.3], "range": [1.6, 1.3, 1.2], "range_without_RPBE": [1.2, 1.0, 0.9]}}, "backward": {"rev-vdW-DF2_zero_point_change_to_the_top_eV": -0.03, "rev-vdW-DF2_prefactor_over_the_top_at_300_°C_per_s": "4.7e+12", "log10_rate_constant_per_s": {"rev-vdW-DF2": [4.7, 6.1, 7.1], "r²SCAN+rVV10": [4.9, 6.3, 7.2], "optB88-vdW": [4.0, 5.5, 6.6], "RPBE": [3.3, 5.0, 6.2], "range": [1.6, 1.3, 1.0], "range_without_RPBE": [0.9, 0.8, 0.6]}}, "from_the_gas": {"about": "Of an ideal gas that is trapped at every collision, and then either leaves or takes this step, on 15 sites a nm².", "collisions_per_site_and_s_at_10_Pa": [8900.0, 8100.0, 7500.0], "log10_chance_per_collision": {"rev-vdW-DF2": [0.0, 0.0, 0.0], "r²SCAN+rVV10": [0.0, 0.0, 0.0], "optB88-vdW": [0.0, 0.0, 0.0], "RPBE": [-5.5, -5.8, -5.9], "range": [5.5, 5.8, 5.9], "range_without_RPBE": [0.0, 0.0, 0.0]}}}, "in_rev-vdW-DF2": {"apart": {"CH3C(O)CHCCH2*": "C to 1 Si; C to 1 Ni and 1 Si; O to 1 Si", "CH3C(CH)O*": "C to 1 Si; O to 1 Si", "CH2C*": "C to 1 Ni and 2 Si; C to 1 Si"}, "along_the_path": {"before": {"eV_against_the_top_on_the_structures_mesh": -1.1, "parting_C4–C5_Å": 1.49, "bonded": "C to 1 Si (×2); C to 1 Ni and 1 Si; O to 1 Si"}, "top": {"eV_against_the_top_on_the_structures_mesh": 0.0, "parting_C4–C5_Å": 2.31, "bonded": "C to 1 Si (×2); C to 1 Ni and 1 Si; O to 1 Si"}, "after": {"eV_against_the_top_on_the_structures_mesh": -0.16, "parting_C4–C5_Å": 3.09, "bonded": "C to 1 Si (×2); C to 1 Ni and 1 Si; O to 1 Si"}}, "at_the_top": {"bonds_to_the_slab_Å": {"C1–Si(s)": [2.0], "C4–Si(s)": [1.88], "C4–Ni(s)": [1.94], "C5–Si(s)": [1.9], "O12–Si(s)": [1.71]}, "own_bonds_Å": {"C1–C4": 1.47, "C5–C7": 1.39, "C7–C8": 1.5, "C7–O12": 1.34}, "bader_charge_e": -2.6, "bader_charges_e": {"C1": -0.49, "C4": -0.88, "C5": -0.67, "C7": 0.59, "C8": 0.04, "O12": -1.36}, "work_function_eV": {"clean": 4.74, "with_it": 4.06}, "d_band_centre_of_the_bonded_atoms_when_clean_eV": -2.67, "largest_move_of_a_slab_atom_Å": 0.21, "wavenumbers_cm-1": "254i 70 140 148 158 188 250 268 347 410 446 469 537 574 657 672 811 919 965 1004 1007 1032 1102 1121 1271 1352 1378 1391 1416 1454 2925 2940 2978 2986 3038 3051", "structure_Å": "C1 0.00 0.00 1.67; H2 0.59 0.80 2.14; H3 -0.13 -0.83 2.38; C4 -1.19 0.48 0.95; C5 -1.58 2.59 1.80; H6 -0.79 2.51 2.55; C7 -2.84 2.71 2.36; C8 -3.06 2.64 3.84; H9 -3.69 1.77 4.08; H10 -2.12 2.56 4.39; H11 -3.61 3.54 4.18; O12 -4.01 2.86 1.71; Si(s) 1.05 -0.37 0.00; Ni(s) -0.82 0.84 -0.92; Si(s) -2.68 -0.33 0.15; Si(s) -0.97 2.98 0.04; Si(s) -4.53 2.95 0.08"}}, "notes": ["No barrier was sought between the gas and its adsorbed state."], "run_times": ["a search for a fragment's poses with the learned potential PET-MAD (120 atoms): 1,531 s on 16 vCPUs (Intel Xeon).", "a search for a step's saddles with the learned potential PET-MAD (120 atoms): 1,640 s on 16 vCPUs (AMD EPYC).", "rev-vdW-DF2 search for a saddle and its ends in our DFT code, with the learned potential PET-MAD choosing the steps (120 atoms): 620 s on 16 vCPUs (AMD EPYC).", "rev-vdW-DF2 relaxation of a slab in our DFT code (108 atoms): 33 s on 16 vCPUs (AMD EPYC).", "rev-vdW-DF2 single point on a slab in our DFT code, with a search for lower electronic states, 3 runs (108 to 120 atoms): 26 to 305 s each on 16 vCPUs (AMD EPYC).", "r²SCAN+rVV10 single point on a slab in our DFT code, with a search for lower electronic states, 2 runs (108 to 120 atoms): 128 to 394 s each on 16 vCPUs (AMD EPYC, Intel Xeon).", "optB88-vdW single point on a slab in our DFT code, with a search for lower electronic states, 2 runs (108 to 120 atoms): 47 to 67 s each on 16 vCPUs (AMD EPYC).", "RPBE single point on a slab in our DFT code, with a search for lower electronic states, 2 runs (108 to 120 atoms): 45 to 71 s each on 16 vCPUs (AMD EPYC).", "searches for saddles and their ends with a learned potential, and not DFT (120 atoms): 30 s on one shared H100.", "rev-vdW-DF2 force constants of an adsorbate by finite differences in our DFT code, 2 runs (120 atoms): 705 to 953 s each on 16 vCPUs (AMD EPYC, Intel Xeon)."]}